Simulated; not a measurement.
{"formula": "LaMg3Ru", "space_group": "P2_1/m", "property": "orbital make-up of the electronic states", "method": {"name": "r²SCAN, with Löwdin's projections of the states", "program": "our DFT code", "known_error": "In our tests on 61 crystals, our DFT code and VASP agreed within 0.05 eV on a centre and 1 point on a share nine times in ten, but another choice of orbitals often changes a share by 10 to 60% of itself, and typically moves a centre by 0.1 eV, or by 0.3 for an early metal's d and 0.7 for a metal's p."}, "notes": ["Our DFT code projects the states on free atoms' orbitals, made orthogonal by Löwdin's method, and our own script averages over energy, so counts and shares are approximate.", "A shell's centre is the mean energy of the middle 80% of its filled states, over all its element's atoms, and its marks are the means around their 10% and 90% points. Its count includes its share of the bonds, so a formally empty shell has one too.", "Energies are from the Fermi level, and states are counted down to −12 eV, or −17 for La 5d. A shell may have gaps between its marks, so its centre is a mean and needn't be a level. Weight in a distant band can pull a mark far out, and the centre too.", "Densities of states are of both spins, and are converged to about 5%, except beside narrow peaks and in dips. Those at the Fermi level are averaged over about 0.1 eV, so beside a steep edge they take in its tail.", "The d shell of La is wide enough to take in part of the neighbours' states, so its weight in the filled states and at the Fermi level can be too high.", "The f shell of La is empty in the free atom, so its count is mixed in from other states, and its weight in the filled states and at the Fermi level depends much on the projection."], "caution": "Some of these results are doubtful; see the notes after them.", "values": {"filled_shells": {"La 5d": {"electrons_per_atom": 2.7, "centre_eV": -2.07, "lower_mark_eV": -3.6, "upper_mark_eV": -0.4}, "La 4f": {"electrons_per_atom": 0.3, "centre_eV": -1.61, "lower_mark_eV": -2.6, "upper_mark_eV": -0.3}, "Ru 4d": {"electrons_per_atom": 7.7, "centre_eV": -1.93, "lower_mark_eV": -3.0, "upper_mark_eV": -0.8}}, "states_at_the_fermi_level_per_eV_per_atom": 0.57, "mean_states_per_eV_per_atom_in_ranges_from_the_fermi_level": {"−1.5 to 0 eV": 0.67, "−0.3 to 0 eV": 0.63, "0 to 0.3 eV": 0.57, "0 to 1.5 eV": 0.49}, "shares_at_the_fermi_level_percent": {"La 5d": 26, "Ru 4d": 24, "La 4f": 3, "the rest": 47}, "states_at_the_fermi_level_per_eV_per_atom_of_its_element": {"La 5d": 0.73, "La 4f": 0.089, "Ru 4d": 0.68}}, "structure": {"cell": {"a": 5.393, "b": 6.133, "c": 7.292, "beta": 104.48}, "sites": [["La", "2e", 0.0722, 0.25, 0.4101], ["Mg", "2e", 0.025, 0.25, 0.8925], ["Mg", "4f", 0.4816, 0.5015, 0.2069], ["Ru", "2e", 0.6924, 0.25, 0.5234]], "relaxed_in": "r²SCAN", "starting_structure": "a calculated one from the Alexandria database"}, "ground_state": {"method": "r²SCAN", "program": "our DFT code", "energy_above_hull_meV_per_atom": 34, "magnetic_order": "none"}, "notes_on_the_results": {"notes": ["Within 1.5 eV of the Fermi level the density of states, per eV and atom and averaged over about 0.1 eV, is highest (1.05) at the lower end of that range. Within 1.5 eV of the Fermi level it is lowest (0.33) at +0.70 eV.", "The rest of the states lies in shells that aren't named, such as most elements' outer s, or in no orbital, as between the atoms. At the Fermi level it is so large that the named shells are a poor description. Most metals' empty p shells aren't projected on, so their neighbours' counts and shares take in part of that weight."]}, "run_times": {"this_property": ["Our DFT code, r²SCAN single point with density of states (10 atoms, 210 k-points, 1,430-point k-mesh for the density of states): 37 s on 16 vCPUs (AMD EPYC)."]}}